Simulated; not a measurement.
{"material": "amorphous Tm₀.₉Ba₀.₁O₁.₄₅ on 4H-SiC", "family": "amorphous insulators on GaN and silicon carbide", "design": {"channel": "4H-SiC", "host": "Tm", "guest": "Ba", "share": 0.1, "nitrogen": 0}, "what": "one periodic stack of amorphous Tm₀.₉Ba₀.₁O₁.₄₅ and 4H-SiC(0001), with two interfaces", "formula": "Ba4Tm34C120H24O67Si120", "method": "Quenched from the melt with the learned potential PET-MAD, and partly relaxed in r²SCAN (our DFT code) with the channel's inner planes held. The barriers use this stack's line-up, HSE06 edges for the channel, and dielectric-dependent PBE0 edges for the vibrating glass. The channel is two mirrored halves, whose backs are capped with hydrogen and face each other across a gap.", "check_against_measurements": {"summary": "Barriers for holes were compared with 18 photoemission values from three groups, mostly of simple oxides on GaN. A change of insulator within one group's values was 0.63 eV off, against 1.03 eV for predicting no change, but among the metal oxides alone it was hardly better than predicting no change. Barriers for electrons failed the same check (1.6 eV off, no better than no change), and oxynitrides, the interface's own dipole and the other properties are unchecked.", "properties": {"barrier for holes": {"bar": "missed, with an error in a change of 0.63 eV, where 0.5 was allowed and predicting no change gives 1.03", "least_change_taken_as_resolved": "0.65 eV"}}, "failed": {"barrier for electrons": "an error in a change of 1.63 eV, against a bar of 0.50 and 1.60 for predicting no change"}}, "known_limit": "Against 12 measured cases on GaN and SiC, ten of this method's conduction edges were within about 0.8 eV, as often high as low. MgO's was about 3 eV too low, and that of an oxide of Al and Ti 1.5 eV too high. So a change in the barrier for electrons between insulators was no better than predicting none. Where our DFT code holds a lanthanide's 4f shell in the core, it uses pslibrary's PAW files with an added f projector. That projector was set by agreement with VASP, so a repeat in VASP isn't wholly independent.", "caveats": ["The learned potential treated Tm as Lu. DFT has Tm with its 4f shell in the core, so the edges leave out any 4f levels.", "By our own rule, a cell is partly crystallised if its cations' strongest Bragg peak is over half a perfect crystal's. Glassy ones have 0.15 to 0.4 of it, and some lie between.", "The hybrid's gaps of these glasses can miss those of real films by about 2 eV either way. Silica's is 9.9 eV against a measured 8.9 (Afanas'ev and Stesmans, 2000), and MgO's barriers on GaN are 2.3 eV for holes and 0.1 for electrons, against a measured 1.2 and 2.8 (Supardan and colleagues, 2019)."], "quench_ps": 13.8, "partly_crystallised": false, "strongest_bragg_peak_of_the_cations": 0.24, "barriers_ev": {"electrons": 0.069, "holes": 2.37}, "r2scan_gap_at_one_k_point_ev": 1.941, "largest_force_left_ev_angstrom": 0.126, "structure_from_learned_potential": {"lattice_angstrom": [[9.228, 5.328, 0.0], [-9.228, 5.328, 0.0], [0.0, 0.0, 46.898]], "sites_fractional": [["Si", 0.0054, 0.5022, 0.5833], ["Si", 0.1641, 0.8371, 0.5868], ["Si", 0.9974, 0.0042, 0.583], ["Si", 0.1664, 0.3352, 0.5844], ["Si", 0.3342, 0.6735, 0.5846], ["Si", 0.3305, 0.1681, 0.5862], ["Si", 0.509, 0.5049, 0.5841], ["Si", 0.6691, 0.838, 0.5839], ["Si", 0.4991, 0.0023, 0.5856], ["Si", 0.6642, 0.3303, 0.584], ["Si", 0.8362, 0.6743, 0.5838], ["Si", 0.8333, 0.169, 0.5847], ["C", 0.1677, 0.6723, 0.5711], ["C", 0.3315, 0.002, 0.5724], ["C", 0.1678, 0.1702, 0.5709], ["C", 0.3369, 0.5041, 0.5722], ["C", 0.5008, 0.8366, 0.5712], ["C", 0.499, 0.3332, 0.5714], ["C", 0.6698, 0.6715, 0.5703], ["C", 0.8321, 0.0039, 0.57], ["C", 0.6664, 0.1671, 0.5709], ["C", 0.8342, 0.5019, 0.572], ["C", 0.0018, 0.8378, 0.5707], ["C", 0.0006, 0.3342, 0.5706], ["Si", 0.1671, 0.6683, 0.5308], ["Si", 0.3326, 0.0001, 0.5315], ["Si", 0.1672, 0.1674, 0.5307], ["Si", 0.334, 0.5008, 0.5312], ["Si", 0.5, 0.834, 0.5309], ["Si", 0.4992, 0.3326, 0.5309], ["Si", 0.6672, 0.6676, 0.5304], ["Si", 0.8328, 0.0008, 0.5303], ["Si", 0.6664, 0.1664, 0.5308], ["Si", 0.8333, 0.5002, 0.531], ["Si", 0.0007, 0.834, 0.5307], ["Si", 0.9999, 0.333, 0.5305], ["C", 0.1667, 0.5, 0.5173], ["C", 0.3333, 0.8333, 0.5173], ["C", 0.1667, 1.0, 0.5173], ["C", 0.3333, 0.3333, 0.5173], ["C", 0.5, 0.6667, 0.5173], ["C", 0.5, 0.1667, 0.5173], ["C", 0.6667, 0.5, 0.5173], ["C", 0.8333, 0.8333, 0.5173], ["C", 0.6667, 1.0, 0.5173], ["C", 0.8333, 0.3333, 0.5173], ["C", 0.0, 0.6667, 0.5173], ["C", 0.0, 0.1667, 0.5173], ["Si", 0.1667, 0.5, 0.477], ["Si", 0.3333, 0.8333, 0.477], ["Si", 0.1667, 1.0, 0.477], ["Si", 0.3333, 0.3333, 0.477], ["Si", 0.5, 0.6667, 0.477], ["Si", 0.5, 0.1667, 0.477], ["Si", 0.6667, 0.5, 0.477], ["Si", 0.8333, 0.8333, 0.477], ["Si", 0.6667, 1.0, 0.477], ["Si", 0.8333, 0.3333, 0.477], ["Si", 0.0, 0.6667, 0.477], ["Si", 0.0, 0.1667, 0.477], ["C", 0.1667, 0.6667, 0.4635], ["C", 0.3333, 0.0, 0.4635], ["C", 0.1667, 0.1667, 0.4635], ["C", 0.3333, 0.5, 0.4635], ["C", 0.5, 0.8333, 0.4635], ["C", 0.5, 0.3333, 0.4635], ["C", 0.6667, 0.6667, 0.4635], ["C", 0.8333, 0.0, 0.4635], ["C", 0.6667, 0.1667, 0.4635], ["C", 0.8333, 0.5, 0.4635], ["C", 0.0, 0.8333, 0.4635], ["C", 0.0, 0.3333, 0.4635], ["Si", 0.1667, 0.6667, 0.4233], ["Si", 0.3333, 0.0, 0.4233], ["Si", 0.1667, 0.1667, 0.4233], ["Si", 0.3333, 0.5, 0.4233], ["Si", 0.5, 0.8333, 0.4233], ["Si", 0.5, 0.3333, 0.4233], ["Si", 0.6667, 0.6667, 0.4233], ["Si", 0.8333, 0.0, 0.4233], ["Si", 0.6667, 0.1667, 0.4233], ["Si", 0.8333, 0.5, 0.4233], ["Si", 0.0, 0.8333, 0.4233], ["Si", 0.0, 0.3333, 0.4233], ["C", 1.0, 0.5, 0.41], ["C", 0.1667, 0.8333, 0.41], ["C", 0.0, 0.0, 0.41], ["C", 0.1667, 0.3333, 0.41], ["C", 0.3333, 0.6667, 0.41], ["C", 0.3333, 0.1667, 0.41], ["C", 0.5, 0.5, 0.41], ["C", 0.6667, 0.8333, 0.41], ["C", 0.5, 1.0, 0.41], ["C", 0.6667, 0.3333, 0.41], ["C", 0.8333, 0.6667, 0.41], ["C", 0.8333, 0.1667, 0.41], ["Si", 1.0, 0.5, 0.3696], ["Si", 0.1667, 0.8333, 0.3696], ["Si", 0.0, 0.0, 0.3696], ["Si", 0.1667, 0.3333, 0.3696], ["Si", 0.3333, 0.6667, 0.3696], ["Si", 0.3333, 0.1667, 0.3696], ["Si", 0.5, 0.5, 0.3696], ["Si", 0.6667, 0.8333, 0.3696], ["Si", 0.5, 1.0, 0.3696], ["Si", 0.6667, 0.3333, 0.3696], ["Si", 0.8333, 0.6667, 0.3696], ["Si", 0.8333, 0.1667, 0.3696], ["C", 0.1667, 0.6667, 0.3561], ["C", 0.3333, 0.0, 0.3561], ["C", 0.1667, 0.1667, 0.3561], ["C", 0.3333, 0.5, 0.3561], ["C", 0.5, 0.8333, 0.3561], ["C", 0.5, 0.3333, 0.3561], ["C", 0.6667, 0.6667, 0.3561], ["C", 0.8333, 0.0, 0.3561], ["C", 0.6667, 0.1667, 0.3561], ["C", 0.8333, 0.5, 0.3561], ["C", 0.0, 0.8333, 0.3561], ["C", 0.0, 0.3333, 0.3561], ["H", 0.1667, 0.6667, 0.3333], ["H", 0.3333, 0.0, 0.3333], ["H", 0.1667, 0.1667, 0.3333], ["H", 0.3333, 0.5, 0.3333], ["H", 0.5, 0.8333, 0.3333], ["H", 0.5, 0.3333, 0.3333], ["H", 0.6667, 0.6667, 0.3333], ["H", 0.8333, 0.0, 0.3333], ["H", 0.6667, 0.1667, 0.3333], ["H", 0.8333, 0.5, 0.3333], ["H", 0.0, 0.8333, 0.3333], ["H", 0.0, 0.3333, 0.3333], ["Si", 0.9948, 0.5001, 0.0006], ["Si", 0.168, 0.8322, 0.0001], ["Si", 0.9999, 0.9988, 0.0004], ["Si", 0.1665, 0.3357, 0.0005], ["Si", 0.3314, 0.6681, 0.9991], ["Si", 0.3297, 0.1618, 0.9999], ["Si", 0.4985, 0.4996, 0.0001], ["Si", 0.6654, 0.8326, 0.9992], ["Si", 0.502, 0.0003, 0.001], ["Si", 0.6625, 0.3324, 0.9988], ["Si", 0.8329, 0.6689, 0.9989], ["Si", 0.8381, 0.1645, 0.0011], ["C", 0.1649, 0.6654, 0.0136], ["C", 0.3335, 0.9984, 0.0137], ["C", 0.1655, 0.1673, 0.0133], ["C", 0.3335, 0.5021, 0.0129], ["C", 0.4987, 0.832, 0.0133], ["C", 0.4971, 0.3316, 0.0129], ["C", 0.6656, 0.6658, 0.013], ["C", 0.8329, 0.9968, 0.0139], ["C", 0.6698, 0.1689, 0.0129], ["C", 0.828, 0.4997, 0.0127], ["C", 0.0008, 0.8325, 0.0131], ["C", 0.0001, 0.3347, 0.0139], ["Si", 0.1667, 0.6666, 0.0537], ["Si", 0.3332, 0.9996, 0.0538], ["Si", 0.1664, 0.1668, 0.0536], ["Si", 0.3335, 0.5007, 0.0535], ["Si", 0.4996, 0.8327, 0.0535], ["Si", 0.4998, 0.3332, 0.0534], ["Si", 0.6666, 0.6665, 0.0534], ["Si", 0.8331, 0.9991, 0.0538], ["Si", 0.6674, 0.1675, 0.0535], ["Si", 0.8319, 0.4999, 0.0533], ["Si", 1.0, 0.8329, 0.0535], ["Si", 0.0001, 0.3336, 0.0539], ["C", 0.1667, 0.5, 0.067], ["C", 0.3333, 0.8333, 0.067], ["C", 0.1667, 1.0, 0.067], ["C", 0.3333, 0.3333, 0.067], ["C", 0.5, 0.6667, 0.067], ["C", 0.5, 0.1667, 0.067], ["C", 0.6667, 0.5, 0.067], ["C", 0.8333, 0.8333, 0.067], ["C", 0.6667, 1.0, 0.067], ["C", 0.8333, 0.3333, 0.067], ["C", 0.0, 0.6667, 0.067], ["C", 0.0, 0.1667, 0.067], ["Si", 0.1667, 0.5, 0.1074], ["Si", 0.3333, 0.8333, 0.1074], ["Si", 0.1667, 1.0, 0.1074], ["Si", 0.3333, 0.3333, 0.1074], ["Si", 0.5, 0.6667, 0.1074], ["Si", 0.5, 0.1667, 0.1074], ["Si", 0.6667, 0.5, 0.1074], ["Si", 0.8333, 0.8333, 0.1074], ["Si", 0.6667, 1.0, 0.1074], ["Si", 0.8333, 0.3333, 0.1074], ["Si", 0.0, 0.6667, 0.1074], ["Si", 0.0, 0.1667, 0.1074], ["C", 0.1667, 0.6667, 0.1208], ["C", 0.3333, 0.0, 0.1208], ["C", 0.1667, 0.1667, 0.1208], ["C", 0.3333, 0.5, 0.1208], ["C", 0.5, 0.8333, 0.1208], ["C", 0.5, 0.3333, 0.1208], ["C", 0.6667, 0.6667, 0.1208], ["C", 0.8333, 0.0, 0.1208], ["C", 0.6667, 0.1667, 0.1208], ["C", 0.8333, 0.5, 0.1208], ["C", 0.0, 0.8333, 0.1208], ["C", 0.0, 0.3333, 0.1208], ["Si", 0.1667, 0.6667, 0.1611], ["Si", 0.3333, 0.0, 0.1611], ["Si", 0.1667, 0.1667, 0.1611], ["Si", 0.3333, 0.5, 0.1611], ["Si", 0.5, 0.8333, 0.1611], ["Si", 0.5, 0.3333, 0.1611], ["Si", 0.6667, 0.6667, 0.1611], ["Si", 0.8333, 0.0, 0.1611], ["Si", 0.6667, 0.1667, 0.1611], ["Si", 0.8333, 0.5, 0.1611], ["Si", 0.0, 0.8333, 0.1611], ["Si", 0.0, 0.3333, 0.1611], ["C", 1.0, 0.5, 0.1744], ["C", 0.1667, 0.8333, 0.1744], ["C", 0.0, 0.0, 0.1744], ["C", 0.1667, 0.3333, 0.1744], ["C", 0.3333, 0.6667, 0.1744], ["C", 0.3333, 0.1667, 0.1744], ["C", 0.5, 0.5, 0.1744], ["C", 0.6667, 0.8333, 0.1744], ["C", 0.5, 1.0, 0.1744], ["C", 0.6667, 0.3333, 0.1744], ["C", 0.8333, 0.6667, 0.1744], ["C", 0.8333, 0.1667, 0.1744], ["Si", 1.0, 0.5, 0.2147], ["Si", 0.1667, 0.8333, 0.2147], ["Si", 0.0, 0.0, 0.2147], ["Si", 0.1667, 0.3333, 0.2147], ["Si", 0.3333, 0.6667, 0.2147], ["Si", 0.3333, 0.1667, 0.2147], ["Si", 0.5, 0.5, 0.2147], ["Si", 0.6667, 0.8333, 0.2147], ["Si", 0.5, 1.0, 0.2147], ["Si", 0.6667, 0.3333, 0.2147], ["Si", 0.8333, 0.6667, 0.2147], ["Si", 0.8333, 0.1667, 0.2147], ["C", 0.1667, 0.6667, 0.2282], ["C", 0.3333, 0.0, 0.2282], ["C", 0.1667, 0.1667, 0.2282], ["C", 0.3333, 0.5, 0.2282], ["C", 0.5, 0.8333, 0.2282], ["C", 0.5, 0.3333, 0.2282], ["C", 0.6667, 0.6667, 0.2282], ["C", 0.8333, 0.0, 0.2282], ["C", 0.6667, 0.1667, 0.2282], ["C", 0.8333, 0.5, 0.2282], ["C", 0.0, 0.8333, 0.2282], ["C", 0.0, 0.3333, 0.2282], ["H", 0.1667, 0.6667, 0.251], ["H", 0.3333, 0.0, 0.251], ["H", 0.1667, 0.1667, 0.251], ["H", 0.3333, 0.5, 0.251], ["H", 0.5, 0.8333, 0.251], ["H", 0.5, 0.3333, 0.251], ["H", 0.6667, 0.6667, 0.251], ["H", 0.8333, 0.0, 0.251], ["H", 0.6667, 0.1667, 0.251], ["H", 0.8333, 0.5, 0.251], ["H", 0.0, 0.8333, 0.251], ["H", 0.0, 0.3333, 0.251], ["Tm", 0.3524, 0.9916, 0.7126], ["Tm", 0.7206, 0.7232, 0.6528], ["O", 0.615, 0.7634, 0.9023], ["O", 0.1525, 0.8355, 0.6221], ["O", 0.288, 0.1367, 0.801], ["Tm", 0.185, 0.1206, 0.7586], ["O", 0.7462, 0.5159, 0.7537], ["O", 0.1741, 0.8327, 0.9648], ["O", 0.2058, 0.9092, 0.9071], ["Tm", 0.4984, 0.299, 0.6521], ["O", 0.332, 0.2881, 0.854], ["O", 0.7598, 0.7349, 0.8489], ["O", 0.2308, 0.5303, 0.6734], ["Tm", 0.6962, 0.1743, 0.942], ["Tm", 0.3515, 0.5064, 0.6406], ["O", 0.4887, 0.1589, 0.6845], ["O", 0.4731, 0.902, 0.7297], ["O", 0.073, 0.2137, 0.7344], ["O", 0.2605, 0.811, 0.686], ["O", 0.4021, 0.3997, 0.6718], ["O", 0.2522, 0.2635, 0.9135], ["O", 0.5299, 0.5121, 0.6189], ["O", 0.6598, 0.3245, 0.6193], ["Tm", 0.1086, 0.5131, 0.8229], ["O", 0.1893, 0.7334, 0.8373], ["O", 0.8508, 0.1573, 0.9663], ["O", 0.9857, 0.502, 0.9661], ["O", 0.0151, 0.5004, 0.6182], ["Tm", 0.8286, 0.5421, 0.7933], ["Tm", 0.7434, 0.5394, 0.8686], ["Tm", 0.2698, 0.3577, 0.7072], ["Tm", 0.5434, 0.0339, 0.8693], ["O", 0.5115, 0.0042, 0.9662], ["Tm", 0.0175, 0.8428, 0.9362], ["O", 0.2005, 0.4061, 0.7977], ["Tm", 0.1495, 0.2248, 0.825], ["O", 0.7548, 0.0518, 0.8645], ["O", 0.1648, 0.3411, 0.6194], ["Ba", 0.4937, 0.521, 0.7698], ["O", 0.8392, 0.6815, 0.6187], ["Ba", 0.911, 0.7308, 0.7209], ["O", 0.6578, 0.8073, 0.7877], ["Ba", 0.7283, 0.3189, 0.7131], ["O", 0.9685, 0.7763, 0.798], ["O", 0.3269, 0.6762, 0.6196], ["Tm", 0.4756, 0.2488, 0.8318], ["O", 0.8371, 0.6828, 0.9637], ["Tm", 0.1298, 0.4959, 0.9399], ["O", 0.8088, 0.1423, 0.678], ["Tm", 0.1756, 0.9158, 0.8202], ["Tm", 0.2067, 0.0884, 0.8832], ["O", 0.8331, 0.1709, 0.6198], ["O", 0.9868, 0.0958, 0.7928], ["O", 0.0751, 0.3429, 0.8514], ["O", 0.9357, 0.2938, 0.9155], ["Tm", 0.8031, 0.8917, 0.8798], ["Tm", 0.9172, 0.0583, 0.7021], ["Tm", 0.4476, 0.3184, 0.9374], ["Tm", 0.3489, 0.8614, 0.9358], ["O", 0.5038, 0.0049, 0.62], ["O", 0.1, 0.1902, 0.6737], ["Ba", 0.3899, 0.5282, 0.8798], ["Tm", 0.6506, 0.9922, 0.6468], ["O", 0.3549, 0.0326, 0.8519], ["O", 0.2252, 0.6527, 0.9065], ["O", 0.3218, 0.1683, 0.6215], ["O", 0.1613, 0.9487, 0.7352], ["O", 0.932, 0.5086, 0.8603], ["O", 0.0046, 0.9986, 0.9654], ["Tm", 0.832, 0.5009, 0.6394], ["O", 0.3232, 0.1522, 0.9656], ["O", 0.6498, 0.4574, 0.8219], ["O", 0.6471, 0.3203, 0.9631], ["O", 0.9929, 0.9991, 0.9068], ["O", 0.7852, 0.8803, 0.7284], ["O", 0.529, 0.0437, 0.9122], ["Tm", 0.3969, 0.7174, 0.7011], ["O", 0.9469, 0.4322, 0.7929], ["Tm", 0.1692, 0.6739, 0.6505], ["O", 0.3176, 0.669, 0.9638], ["Tm", 0.0334, 0.1667, 0.9364], ["O", 0.3619, 0.2727, 0.7371], ["O", 0.4971, 0.4968, 0.9643], ["Tm", 0.0985, 0.7073, 0.8801], ["O", 0.5635, 0.7795, 0.6702], ["O", 0.1638, 0.3449, 0.9653], ["O", 0.584, 0.4771, 0.9048], ["Tm", 0.9819, 0.2694, 0.7699], ["Tm", 0.9953, 0.3065, 0.6525], ["O", 0.3693, 0.557, 0.7292], ["Tm", 0.6583, 0.6688, 0.9375], ["O", 0.6782, 0.8442, 0.6187], ["Tm", 0.8765, 0.2875, 0.8715], ["O", 0.6491, 0.2547, 0.862], ["O", 0.7831, 0.1598, 0.7496], ["O", 0.9558, 0.4786, 0.6714], ["O", 0.9039, 0.6984, 0.8997], ["O", 0.7042, 0.523, 0.6701], ["Tm", 0.8431, 0.8707, 0.8109], ["O", 0.0623, 0.9971, 0.8459], ["Tm", 0.1159, 0.0221, 0.6487], ["Tm", 0.6592, 0.9333, 0.753], ["O", 0.662, 0.8266, 0.9649], ["O", 0.9205, 0.8825, 0.6741], ["O", 0.9887, 0.0093, 0.6171]]}, "structure_after_r2scan": {"lattice_angstrom": [[9.228, 5.328, 0.0], [-9.228, 5.328, 0.0], [0.0, 0.0, 46.898]], "sites_fractional": [["Si", 0.0049, 0.5005, 0.5832], ["Si", 0.1637, 0.8361, 0.5863], ["Si", 0.9964, 0.0028, 0.5828], ["Si", 0.1644, 0.3326, 0.5841], ["Si", 0.3339, 0.6724, 0.5845], ["Si", 0.3296, 0.1666, 0.5858], ["Si", 0.509, 0.5039, 0.584], ["Si", 0.6682, 0.8369, 0.5837], ["Si", 0.498, 0.0014, 0.5852], ["Si", 0.6633, 0.329, 0.5837], ["Si", 0.8358, 0.6738, 0.5836], ["Si", 0.8318, 0.1672, 0.5845], ["C", 0.1671, 0.6709, 0.5712], ["C", 0.331, 0.001, 0.5722], ["C", 0.1667, 0.1686, 0.5708], ["C", 0.3361, 0.5025, 0.5725], ["C", 0.5, 0.8356, 0.5711], ["C", 0.4984, 0.3324, 0.5714], ["C", 0.6691, 0.6706, 0.5703], ["C", 0.8314, 0.0027, 0.57], ["C", 0.6656, 0.1661, 0.5708], ["C", 0.8339, 0.5011, 0.5721], ["C", 0.0012, 0.8369, 0.5706], ["C", 0.9994, 0.3328, 0.5705], ["Si", 0.167, 0.6681, 0.5308], ["Si", 0.3325, 0.9999, 0.5314], ["Si", 0.167, 0.167, 0.5307], ["Si", 0.334, 0.5005, 0.5312], ["Si", 0.4999, 0.8338, 0.5309], ["Si", 0.4991, 0.3324, 0.5309], ["Si", 0.6671, 0.6676, 0.5304], ["Si", 0.8326, 0.0005, 0.5303], ["Si", 0.6663, 0.1661, 0.5307], ["Si", 0.8334, 0.5001, 0.531], ["Si", 0.0006, 0.8339, 0.5306], ["Si", 0.9996, 0.3325, 0.5305], ["C", 0.1667, 0.5, 0.5173], ["C", 0.3333, 0.8333, 0.5173], ["C", 0.1667, 1.0, 0.5173], ["C", 0.3333, 0.3333, 0.5173], ["C", 0.5, 0.6667, 0.5173], ["C", 0.5, 0.1667, 0.5173], ["C", 0.6667, 0.5, 0.5173], ["C", 0.8333, 0.8333, 0.5173], ["C", 0.6667, 1.0, 0.5173], ["C", 0.8333, 0.3333, 0.5173], ["C", 0.0, 0.6667, 0.5173], ["C", 0.0, 0.1667, 0.5173], ["Si", 0.1667, 0.5, 0.477], ["Si", 0.3333, 0.8333, 0.477], ["Si", 0.1667, 1.0, 0.477], ["Si", 0.3333, 0.3333, 0.477], ["Si", 0.5, 0.6667, 0.477], ["Si", 0.5, 0.1667, 0.477], ["Si", 0.6667, 0.5, 0.477], ["Si", 0.8333, 0.8333, 0.477], ["Si", 0.6667, 1.0, 0.477], ["Si", 0.8333, 0.3333, 0.477], ["Si", 0.0, 0.6667, 0.477], ["Si", 0.0, 0.1667, 0.477], ["C", 0.1667, 0.6667, 0.4635], ["C", 0.3333, 0.0, 0.4635], ["C", 0.1667, 0.1667, 0.4635], ["C", 0.3333, 0.5, 0.4635], ["C", 0.5, 0.8333, 0.4635], ["C", 0.5, 0.3333, 0.4635], ["C", 0.6667, 0.6667, 0.4635], ["C", 0.8333, 0.0, 0.4635], ["C", 0.6667, 0.1667, 0.4635], ["C", 0.8333, 0.5, 0.4635], ["C", 0.0, 0.8333, 0.4635], ["C", 0.0, 0.3333, 0.4635], ["Si", 0.1667, 0.6667, 0.4233], ["Si", 0.3333, 0.0, 0.4233], ["Si", 0.1667, 0.1667, 0.4233], ["Si", 0.3333, 0.5, 0.4233], ["Si", 0.5, 0.8333, 0.4233], ["Si", 0.5, 0.3333, 0.4233], ["Si", 0.6667, 0.6667, 0.4233], ["Si", 0.8333, 0.0, 0.4233], ["Si", 0.6667, 0.1667, 0.4233], ["Si", 0.8333, 0.5, 0.4233], ["Si", 0.0, 0.8333, 0.4233], ["Si", 0.0, 0.3333, 0.4233], ["C", 1.0, 0.5, 0.41], ["C", 0.1667, 0.8333, 0.41], ["C", 0.0, 0.0, 0.41], ["C", 0.1667, 0.3333, 0.41], ["C", 0.3333, 0.6667, 0.41], ["C", 0.3333, 0.1667, 0.41], ["C", 0.5, 0.5, 0.41], ["C", 0.6667, 0.8333, 0.41], ["C", 0.5, 1.0, 0.41], ["C", 0.6667, 0.3333, 0.41], ["C", 0.8333, 0.6667, 0.41], ["C", 0.8333, 0.1667, 0.41], ["Si", 1.0, 0.5, 0.3696], ["Si", 0.1667, 0.8333, 0.3696], ["Si", 0.0, 0.0, 0.3696], ["Si", 0.1667, 0.3333, 0.3696], ["Si", 0.3333, 0.6667, 0.3696], ["Si", 0.3333, 0.1667, 0.3696], ["Si", 0.5, 0.5, 0.3696], ["Si", 0.6667, 0.8333, 0.3696], ["Si", 0.5, 1.0, 0.3696], ["Si", 0.6667, 0.3333, 0.3696], ["Si", 0.8333, 0.6667, 0.3696], ["Si", 0.8333, 0.1667, 0.3696], ["C", 0.1667, 0.6667, 0.3561], ["C", 0.3333, 0.0, 0.3561], ["C", 0.1667, 0.1667, 0.3561], ["C", 0.3333, 0.5, 0.3561], ["C", 0.5, 0.8333, 0.3561], ["C", 0.5, 0.3333, 0.3561], ["C", 0.6667, 0.6667, 0.3561], ["C", 0.8333, 0.0, 0.3561], ["C", 0.6667, 0.1667, 0.3561], ["C", 0.8333, 0.5, 0.3561], ["C", 0.0, 0.8333, 0.3561], ["C", 0.0, 0.3333, 0.3561], ["H", 0.1667, 0.6667, 0.3333], ["H", 0.3333, 0.0, 0.3333], ["H", 0.1667, 0.1667, 0.3333], ["H", 0.3333, 0.5, 0.3333], ["H", 0.5, 0.8333, 0.3333], ["H", 0.5, 0.3333, 0.3333], ["H", 0.6667, 0.6667, 0.3333], ["H", 0.8333, 0.0, 0.3333], ["H", 0.6667, 0.1667, 0.3333], ["H", 0.8333, 0.5, 0.3333], ["H", 0.0, 0.8333, 0.3333], ["H", 0.0, 0.3333, 0.3333], ["Si", 0.9949, 0.4988, 0.0005], ["Si", 0.1691, 0.8313, 0.0003], ["Si", 0.9996, 0.9971, 0.0006], ["Si", 0.1668, 0.3343, 0.0007], ["Si", 0.3314, 0.6665, 0.9993], ["Si", 0.3288, 0.1603, 1.0], ["Si", 0.4986, 0.4988, 0.0001], ["Si", 0.6649, 0.8315, 0.999], ["Si", 0.5021, 0.9996, 0.001], ["Si", 0.6625, 0.3315, 0.9989], ["Si", 0.8335, 0.6677, 0.999], ["Si", 0.8388, 0.1631, 0.0012], ["C", 0.1649, 0.664, 0.0135], ["C", 0.3341, 0.998, 0.0137], ["C", 0.1651, 0.166, 0.0134], ["C", 0.3339, 0.501, 0.0129], ["C", 0.4987, 0.8313, 0.0132], ["C", 0.497, 0.3307, 0.0128], ["C", 0.6661, 0.6651, 0.0129], ["C", 0.8325, 0.9953, 0.0139], ["C", 0.6702, 0.168, 0.0128], ["C", 0.8285, 0.4988, 0.0126], ["C", 0.0015, 0.8315, 0.0131], ["C", 0.0004, 0.3339, 0.0138], ["Si", 0.1665, 0.6663, 0.0536], ["Si", 0.3333, 0.9994, 0.0538], ["Si", 0.1662, 0.1666, 0.0537], ["Si", 0.3335, 0.5005, 0.0535], ["Si", 0.4995, 0.8324, 0.0535], ["Si", 0.4996, 0.3329, 0.0534], ["Si", 0.6666, 0.6663, 0.0533], ["Si", 0.8329, 0.9987, 0.0538], ["Si", 0.6676, 0.1674, 0.0535], ["Si", 0.8319, 0.4997, 0.0533], ["Si", 0.0001, 0.8327, 0.0535], ["Si", 0.0002, 0.3335, 0.0539], ["C", 0.1667, 0.5, 0.067], ["C", 0.3333, 0.8333, 0.067], ["C", 0.1667, 1.0, 0.067], ["C", 0.3333, 0.3333, 0.067], ["C", 0.5, 0.6667, 0.067], ["C", 0.5, 0.1667, 0.067], ["C", 0.6667, 0.5, 0.067], ["C", 0.8333, 0.8333, 0.067], ["C", 0.6667, 1.0, 0.067], ["C", 0.8333, 0.3333, 0.067], ["C", 0.0, 0.6667, 0.067], ["C", 0.0, 0.1667, 0.067], ["Si", 0.1667, 0.5, 0.1074], ["Si", 0.3333, 0.8333, 0.1074], ["Si", 0.1667, 1.0, 0.1074], ["Si", 0.3333, 0.3333, 0.1074], ["Si", 0.5, 0.6667, 0.1074], ["Si", 0.5, 0.1667, 0.1074], ["Si", 0.6667, 0.5, 0.1074], ["Si", 0.8333, 0.8333, 0.1074], ["Si", 0.6667, 1.0, 0.1074], ["Si", 0.8333, 0.3333, 0.1074], ["Si", 0.0, 0.6667, 0.1074], ["Si", 0.0, 0.1667, 0.1074], ["C", 0.1667, 0.6667, 0.1208], ["C", 0.3333, 0.0, 0.1208], ["C", 0.1667, 0.1667, 0.1208], ["C", 0.3333, 0.5, 0.1208], ["C", 0.5, 0.8333, 0.1208], ["C", 0.5, 0.3333, 0.1208], ["C", 0.6667, 0.6667, 0.1208], ["C", 0.8333, 0.0, 0.1208], ["C", 0.6667, 0.1667, 0.1208], ["C", 0.8333, 0.5, 0.1208], ["C", 0.0, 0.8333, 0.1208], ["C", 0.0, 0.3333, 0.1208], ["Si", 0.1667, 0.6667, 0.1611], ["Si", 0.3333, 0.0, 0.1611], ["Si", 0.1667, 0.1667, 0.1611], ["Si", 0.3333, 0.5, 0.1611], ["Si", 0.5, 0.8333, 0.1611], ["Si", 0.5, 0.3333, 0.1611], ["Si", 0.6667, 0.6667, 0.1611], ["Si", 0.8333, 0.0, 0.1611], ["Si", 0.6667, 0.1667, 0.1611], ["Si", 0.8333, 0.5, 0.1611], ["Si", 0.0, 0.8333, 0.1611], ["Si", 0.0, 0.3333, 0.1611], ["C", 1.0, 0.5, 0.1744], ["C", 0.1667, 0.8333, 0.1744], ["C", 0.0, 0.0, 0.1744], ["C", 0.1667, 0.3333, 0.1744], ["C", 0.3333, 0.6667, 0.1744], ["C", 0.3333, 0.1667, 0.1744], ["C", 0.5, 0.5, 0.1744], ["C", 0.6667, 0.8333, 0.1744], ["C", 0.5, 1.0, 0.1744], ["C", 0.6667, 0.3333, 0.1744], ["C", 0.8333, 0.6667, 0.1744], ["C", 0.8333, 0.1667, 0.1744], ["Si", 1.0, 0.5, 0.2147], ["Si", 0.1667, 0.8333, 0.2147], ["Si", 0.0, 0.0, 0.2147], ["Si", 0.1667, 0.3333, 0.2147], ["Si", 0.3333, 0.6667, 0.2147], ["Si", 0.3333, 0.1667, 0.2147], ["Si", 0.5, 0.5, 0.2147], ["Si", 0.6667, 0.8333, 0.2147], ["Si", 0.5, 1.0, 0.2147], ["Si", 0.6667, 0.3333, 0.2147], ["Si", 0.8333, 0.6667, 0.2147], ["Si", 0.8333, 0.1667, 0.2147], ["C", 0.1667, 0.6667, 0.2282], ["C", 0.3333, 0.0, 0.2282], ["C", 0.1667, 0.1667, 0.2282], ["C", 0.3333, 0.5, 0.2282], ["C", 0.5, 0.8333, 0.2282], ["C", 0.5, 0.3333, 0.2282], ["C", 0.6667, 0.6667, 0.2282], ["C", 0.8333, 0.0, 0.2282], ["C", 0.6667, 0.1667, 0.2282], ["C", 0.8333, 0.5, 0.2282], ["C", 0.0, 0.8333, 0.2282], ["C", 0.0, 0.3333, 0.2282], ["H", 0.1667, 0.6667, 0.251], ["H", 0.3333, 0.0, 0.251], ["H", 0.1667, 0.1667, 0.251], ["H", 0.3333, 0.5, 0.251], ["H", 0.5, 0.8333, 0.251], ["H", 0.5, 0.3333, 0.251], ["H", 0.6667, 0.6667, 0.251], ["H", 0.8333, 0.0, 0.251], ["H", 0.6667, 0.1667, 0.251], ["H", 0.8333, 0.5, 0.251], ["H", 0.0, 0.8333, 0.251], ["H", 0.0, 0.3333, 0.251], ["Tm", 0.3503, 0.9907, 0.7125], ["Tm", 0.7141, 0.7163, 0.652], ["O", 0.6207, 0.7621, 0.9012], ["O", 0.1513, 0.8336, 0.6219], ["O", 0.2887, 0.1269, 0.8005], ["Tm", 0.1769, 0.1088, 0.7584], ["O", 0.7428, 0.5075, 0.7542], ["O", 0.1781, 0.8313, 0.9649], ["O", 0.21, 0.9046, 0.9074], ["Tm", 0.498, 0.2943, 0.6516], ["O", 0.3367, 0.2818, 0.8537], ["O", 0.7629, 0.7274, 0.8479], ["O", 0.2298, 0.5268, 0.6733], ["Tm", 0.6995, 0.1741, 0.9423], ["Tm", 0.3482, 0.4996, 0.6398], ["O", 0.4943, 0.154, 0.6839], ["O", 0.4659, 0.8954, 0.7303], ["O", 0.0678, 0.206, 0.734], ["O", 0.2592, 0.81, 0.6856], ["O", 0.4002, 0.3942, 0.6715], ["O", 0.2555, 0.262, 0.9133], ["O", 0.5316, 0.5114, 0.6191], ["O", 0.6583, 0.3222, 0.619], ["Tm", 0.1159, 0.5095, 0.8225], ["O", 0.1946, 0.7297, 0.8371], ["O", 0.853, 0.1557, 0.9663], ["O", 0.9858, 0.499, 0.9658], ["O", 0.0151, 0.4977, 0.6184], ["Tm", 0.8306, 0.5376, 0.7935], ["Tm", 0.745, 0.5343, 0.8685], ["Tm", 0.2658, 0.349, 0.7065], ["Tm", 0.5461, 0.0215, 0.8691], ["O", 0.5132, 0.0049, 0.9661], ["Tm", 0.0218, 0.8405, 0.9369], ["O", 0.2027, 0.3971, 0.7972], ["Tm", 0.1524, 0.2179, 0.825], ["O", 0.7612, 0.0447, 0.8626], ["O", 0.1603, 0.3359, 0.6192], ["Ba", 0.4909, 0.5092, 0.7692], ["O", 0.8384, 0.6805, 0.6187], ["Ba", 0.9034, 0.7183, 0.7192], ["O", 0.6483, 0.798, 0.7888], ["Ba", 0.7309, 0.3113, 0.7122], ["O", 0.9697, 0.7734, 0.7974], ["O", 0.3268, 0.6737, 0.6197], ["Tm", 0.4785, 0.239, 0.8314], ["O", 0.8386, 0.6813, 0.9636], ["Tm", 0.1325, 0.4935, 0.9403], ["O", 0.8084, 0.1365, 0.6782], ["Tm", 0.1756, 0.9094, 0.8201], ["Tm", 0.2117, 0.0845, 0.8837], ["O", 0.8291, 0.1675, 0.6197], ["O", 0.9862, 0.0894, 0.7928], ["O", 0.0805, 0.3386, 0.8511], ["O", 0.9339, 0.2867, 0.9152], ["Tm", 0.8133, 0.8861, 0.8792], ["Tm", 0.9148, 0.0471, 0.7012], ["Tm", 0.4512, 0.3159, 0.9382], ["Tm", 0.3536, 0.8579, 0.9363], ["O", 0.5007, 0.0039, 0.6197], ["O", 0.0993, 0.1835, 0.6736], ["Ba", 0.3896, 0.518, 0.8808], ["Tm", 0.6467, 0.9899, 0.6462], ["O", 0.3566, 0.0248, 0.8521], ["O", 0.2302, 0.6499, 0.9062], ["O", 0.32, 0.1666, 0.6213], ["O", 0.1513, 0.9389, 0.7338], ["O", 0.9359, 0.5041, 0.8599], ["O", 0.004, 0.9945, 0.9655], ["Tm", 0.8314, 0.4986, 0.6389], ["O", 0.3205, 0.1497, 0.9656], ["O", 0.652, 0.4503, 0.8225], ["O", 0.6465, 0.3191, 0.9631], ["O", 0.9996, 0.9967, 0.9071], ["O", 0.783, 0.8736, 0.7294], ["O", 0.5353, 0.0397, 0.9118], ["Tm", 0.3928, 0.711, 0.7008], ["O", 0.9537, 0.4315, 0.7924], ["Tm", 0.1688, 0.6708, 0.6498], ["O", 0.3183, 0.6662, 0.9638], ["Tm", 0.0332, 0.1629, 0.937], ["O", 0.3553, 0.2579, 0.7362], ["O", 0.4986, 0.4964, 0.9642], ["Tm", 0.103, 0.7046, 0.8801], ["O", 0.563, 0.7788, 0.6707], ["O", 0.1656, 0.3423, 0.9653], ["O", 0.5864, 0.4723, 0.9046], ["Tm", 0.9791, 0.2617, 0.7698], ["Tm", 0.9926, 0.301, 0.652], ["O", 0.3683, 0.55, 0.7292], ["Tm", 0.6612, 0.6675, 0.9377], ["O", 0.6745, 0.8418, 0.6186], ["Tm", 0.8798, 0.2812, 0.8712], ["O", 0.6514, 0.2436, 0.8617], ["O", 0.7747, 0.1516, 0.7518], ["O", 0.9527, 0.4715, 0.6718], ["O", 0.9056, 0.6986, 0.899], ["O", 0.7027, 0.5194, 0.6701], ["Tm", 0.8405, 0.8648, 0.8102], ["O", 0.0638, 0.9906, 0.8465], ["Tm", 0.1152, 0.0129, 0.6476], ["Tm", 0.6525, 0.9244, 0.7534], ["O", 0.6616, 0.8243, 0.9646], ["O", 0.9164, 0.8744, 0.6735], ["O", 0.9877, 0.007, 0.617]]}, "definitions": "The barrier for holes is the channel's valence edge less the insulator's, and that for electrons is the insulator's conduction edge less the channel's. By our own rule, the glass's valence edge passes over one filled level for every 20 anions, which in oxides usually puts it 0.2 to 0.7 eV under the highest, and with nitrogen can put it further. Its conduction edge passes over up to as many empty levels that are spread over fewer than ten atoms.", "run_times": ["r²SCAN and HSE06 on the channel's crystal in our DFT code (8 atoms): 8 s on 16 vCPUs (Intel Xeon).", "melt, quench and vibrations of the glass with PET-MAD, 6 runs (98 atoms): 1,372 to 1,481 s each on 4 vCPUs (AMD EPYC).", "r²SCAN relaxation of the glass in our DFT code, 6 runs (98 atoms): 196 to 450 s each on 16 vCPUs (AMD EPYC).", "levels of the glass in our DFT code, once with HSE06 and twice with dielectric-dependent PBE0, 6 runs (98 atoms): 214 to 361 s each on 16 vCPUs (AMD EPYC).", "melt and quench of the insulator on the channel with PET-MAD, 10 runs (273 atoms): 644 to 1,509 s each on 16 vCPUs (AMD EPYC, Intel Xeon).", "r²SCAN relaxation of the stack in our DFT code, 10 runs (369 atoms): 241 to 536 s each on 16 vCPUs (AMD EPYC)."]}